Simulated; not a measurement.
{"formula": "Sr4Nb2O9", "space_group": "P-1", "property": "electric field gradients and quadrupole couplings", "method": {"name": "r²SCAN", "program": "dft", "known_error": "In our tests on 74 crystals, 83 quadrupole couplings of various elements lay typically 10% from the measured ones, and within 25% four times in five, though small ones can be far off."}, "notes": ["The gradients are for atoms at rest. Vzz is the tensor's principal value of largest size. A coupling is the size of eQVzz/h, for the isotope's tabulated quadrupole moment Q (Stone, IAEA, INDC(NDS)-0833, 2021). A site's number counts its element's sites in the structure's order.", "The remaining notes are on the crystal's structure and ground state.", "The gap in r²SCAN is typically 20 to 30% too narrow, by our tests."], "caution": "Some of these results are doubtful; see the notes after them.", "structure": {"cell": {"a": 5.787, "b": 5.803, "c": 14.895, "alpha": 89.99, "beta": 88.73, "gamma": 60.2}, "sites": [["Sr", "2i", -0.0037, 0.0138, 0.236], ["Sr", "2i", 0.3173, 0.3407, 0.0782], ["Sr", "2i", 0.3346, 0.3187, 0.5717], ["Sr", "2i", 0.3422, 0.3409, 0.3345], ["Nb", "1a", 0, 0, 0], ["Nb", "1b", 0, 0, 0.5], ["Nb", "2i", 0.3501, 0.3228, 0.8354], ["O", "2i", 0.1049, 0.4698, 0.7443], ["O", "2i", 0.1167, 0.1923, 0.9124], ["O", "2i", 0.1322, 0.6834, 0.9153], ["O", "2i", 0.2046, 0.9279, 0.6169], ["O", "2i", 0.2343, 0.1197, 0.4436], ["O", "2i", 0.2493, 0.6413, 0.453], ["O", "2i", 0.3585, 0.8337, 0.0513], ["O", "2i", 0.4155, 0.5624, 0.2057], ["O", "2i", 0.4437, 0.0242, 0.2092]], "relaxed_in": "r²SCAN", "starting_structure": "a calculated one from the Alexandria database"}, "values": {"sites": {"Sr1": {"Vzz_1e21_V_per_m2": -8.95, "asymmetry": 0.6, "isotope": "87Sr", "quadrupole_coupling_size_MHz": 66.0, "highest_NQR_line_MHz": 10.7}, "Sr2": {"Vzz_1e21_V_per_m2": -3.53, "asymmetry": 0.49, "isotope": "87Sr", "quadrupole_coupling_size_MHz": 26.0, "highest_NQR_line_MHz": 4.25}, "Sr3": {"Vzz_1e21_V_per_m2": -5.33, "asymmetry": 0.22, "isotope": "87Sr", "quadrupole_coupling_size_MHz": 39.3, "highest_NQR_line_MHz": 6.52}, "Sr4": {"Vzz_1e21_V_per_m2": -9.63, "asymmetry": 0.3, "isotope": "87Sr", "quadrupole_coupling_size_MHz": 71.1, "highest_NQR_line_MHz": 11.8}, "Nb1": {"Vzz_1e21_V_per_m2": -7.34, "asymmetry": 0.42, "Vzz_axis": "towards a neighbouring O", "isotope": "93Nb", "quadrupole_coupling_size_MHz": 56.8, "highest_NQR_line_MHz": 9.33}, "Nb2": {"Vzz_1e21_V_per_m2": 8.8, "asymmetry": 0.52, "Vzz_axis": "towards a neighbouring O", "isotope": "93Nb", "quadrupole_coupling_size_MHz": 68.1, "highest_NQR_line_MHz": 11.1}, "Nb3": {"Vzz_1e21_V_per_m2": 5.02, "asymmetry": 0.24, "Vzz_axis": "at 34° to its shortest bond (to O)", "isotope": "93Nb", "quadrupole_coupling_size_MHz": 38.9, "highest_NQR_line_MHz": 6.45}, "O1": {"Vzz_1e21_V_per_m2": -1.71, "asymmetry": 0.19, "isotope": "17O", "quadrupole_coupling_size_MHz": 1.06, "highest_NQR_line_MHz": 0.315}, "O2": {"Vzz_1e21_V_per_m2": 2.07, "asymmetry": 0.68, "isotope": "17O", "quadrupole_coupling_size_MHz": 1.28, "highest_NQR_line_MHz": 0.358}, "O3": {"Vzz_1e21_V_per_m2": 1.98, "asymmetry": 0.53, "isotope": "17O", "quadrupole_coupling_size_MHz": 1.23, "highest_NQR_line_MHz": 0.35}, "O4": {"Vzz_1e21_V_per_m2": -2.3, "asymmetry": 0.24, "isotope": "17O", "quadrupole_coupling_size_MHz": 1.42, "highest_NQR_line_MHz": 0.422}, "O5": {"Vzz_1e21_V_per_m2": -1.9, "asymmetry": 0.15, "isotope": "17O", "quadrupole_coupling_size_MHz": 1.18, "highest_NQR_line_MHz": 0.351}, "O6": {"Vzz_1e21_V_per_m2": -1.51, "asymmetry": 0.89, "isotope": "17O", "quadrupole_coupling_size_MHz": 0.937, "highest_NQR_line_MHz": 0.252}, "O7": {"Vzz_1e21_V_per_m2": 1.17, "asymmetry": 0.89, "isotope": "17O", "quadrupole_coupling_size_MHz": 0.724, "highest_NQR_line_MHz": 0.195}, "O8": {"Vzz_1e21_V_per_m2": 1.8, "asymmetry": 0.24, "isotope": "17O", "quadrupole_coupling_size_MHz": 1.11, "highest_NQR_line_MHz": 0.331}, "O9": {"Vzz_1e21_V_per_m2": -1.57, "asymmetry": 0.94, "isotope": "17O", "quadrupole_coupling_size_MHz": 0.97, "highest_NQR_line_MHz": 0.259}}}, "ground_state": {"method": "r²SCAN", "program": "dft", "energy_above_hull_meV_per_atom": 29, "magnetic_order": "none"}, "notes_on_the_results": {"notes": ["By Löwdin's projections, Nb1's d orbitals hold 3.06 electrons, and dxy + dx²−y² − (dxz + dyz)/2 − dz² is −0.06, with z along the axis of Vzz; Nb2's d orbitals hold 3.04 electrons, and dxy + dx²−y² − (dxz + dyz)/2 − dz² is +0.03, with z along the axis of Vzz; Nb3's d orbitals hold 3.11 electrons, and dxy + dx²−y² − (dxz + dyz)/2 − dz² is +0.03, with z along the axis of Vzz. These counts move charge from anions to cations, so they compare only between sites with like neighbours, and to about 0.03 electron. A positive imbalance makes Vzz more positive, but uneven p orbitals, which aren't counted, often outweigh it.", "Where the asymmetry is near 1, Vzz's sign and axis say little.", "The remaining notes are on the crystal's structure and ground state.", "The crystal lies 29 meV per atom above another structure of this formula, one from the Materials Project in space group P6_3/m."]}, "run_times": {"this_property": ["r²SCAN single point with electric field gradients (30 atoms, 112 k-points): 21 s on 16 vCPUs (AMD EPYC).", "r²SCAN single point (30 atoms, 112 k-points): 39 s on 16 vCPUs (AMD EPYC).", "Together these used 16 vCPU-minutes."]}}